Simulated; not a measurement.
{"material": "monolayer GaS on ZrC(100)", "family": "contacts to monolayer semiconductors", "design": {"channel": "GaS", "contact": "ZrC", "face": null}, "system": "monolayer GaS on ZrC(100)", "channel": "GaS", "contact": "ZrC", "contact_structure": "rock salt", "contact_face": "(100)", "method": "One unstrained sheet on a slab of the contact, relaxed in r²SCAN+rVV10 by our DFT code, with 0.1 eV of Gaussian smearing, from a structure that the learned potential PET-MAD had chosen and relaxed. The free sheet's HSE06 band edges, with spin–orbit shifts from r²SCAN in VASP, are placed by the electrostatic potential at the sheet's innermost atoms. The values are the cells' weighted mean.", "check_against_measurements": {"summary": "Against published spectra of 18 monolayers on clean conductors (such as those of Bruix et al.), hole barriers were 0.20 eV off (root mean square, and 0.64 at worst), and the change from one channel to another 0.13 eV off, while three monolayer transistors' electron barriers (Xing et al. and Liu et al.) were 0.16 to 0.63 eV under the calculated ones. The change from one contact to another is much less sure: in those spectra it was 0.23 eV off, no better than predicting no change (0.20), and in devices, mostly of thicker flakes that were calculated as one sheet, it was 0.34 eV off against 0.42, a gain that rests on one laboratory's series, with only 5 of 14 large calculated changes measured at half their size or more. One more measured contact gave no result, as its relaxation didn't settle. A later comparison, with one spectrum each of MoSSe, WSSe, PtTe₂, phosphorene, arsenene and PbI₂ (such as that of Sakano et al.), was worse: their hole barriers were 0.38 eV off (0.73 for phosphorene), and a change of channel 0.41 eV, against 0.73 for predicting none. Beyond those, only the dichalcogenides of Mo and W, PtSe₂, InSe and GaSe were compared. The other properties, the metallic compounds and most of the other contacts weren't.", "properties": {"electron barrier": {"bar": "missed, with an error of 0.23 eV in a change of contact in spectra, against 0.20 for predicting no change, though it met the bar in devices and, over all the spectra, for a change of channel", "least_change_taken_as_resolved": "0.45 eV"}, "hole barrier": {"bar": "missed, with an error of 0.23 eV in a change of contact in spectra, against 0.20 for predicting no change, though it met the bar in devices and, over all the spectra, for a change of channel", "least_change_taken_as_resolved": "0.45 eV"}}, "failed": {"a barrier's change between two contacts, against spectra": "an error in a change of 0.23 eV, against a bar of 0.40 and 0.20 for predicting no change, though it beat that against devices"}}, "limits": "This is an ideal, clean and static contact to an undoped sheet, unlike a metal that is evaporated straight onto one. The free sheet's edges are moved rigidly, which leaves out the contact's screening of the gap and the mixing of their states. Barriers read from transistors can be far lower. Only pure Fe, Co and Ni have spin, and no charge density wave is looked for, though a contact's free top layer can relax into one. The sheet can shift one thin slab's work function by up to about 0.3 eV.", "definitions": "The electron barrier is the sheet's conduction edge less the Fermi level, and the hole barrier the Fermi level less its valence edge. The spacing is between the two facing planes of atoms. The work of separation parts the two without letting either relax.", "free_sheet": {"structure": "GaSe type", "lattice_A": [3.576, 3.576], "ionisation_energy_eV": 6.808, "electron_affinity_eV": 3.534}, "values": {"electron_barrier_eV": 0.439, "hole_barrier_eV": 2.835, "work_function_of_slab_underside_eV": 4.051, "vacuum_level_change_on_adding_sheet_eV": -0.06, "rigid_work_of_separation_J_per_m2": 0.396, "spacing_between_outer_planes_A": 3.176}, "cells": [{"contact_thickness": "4 planes", "contact_strains": [0.0355, -0.033], "area_A2": 132.89, "weight": 0.5, "values": {"electron_barrier_eV": 0.38, "hole_barrier_eV": 2.895, "work_function_of_slab_underside_eV": 3.983, "vacuum_level_change_on_adding_sheet_eV": -0.053, "rigid_work_of_separation_J_per_m2": 0.397, "spacing_between_outer_planes_A": 3.169}, "largest_force_eV_per_A": 0.011, "structure_from_learned_potential": {"cell_A": [[-10.728, 0.0, 0.0], [3.576, -12.387, 0.0], [0.0, 0.0, 28.878]], "symbols": ["Ga", "Ga", "S", "S", "Ga", "Ga", "S", "S", "Ga", "Ga", "S", "S", "Ga", "Ga", "S", "S", "Ga", "Ga", "S", "S", "Ga", "Ga", "S", "S", "Ga", "Ga", "S", "S", "Ga", "Ga", "S", "S", "Ga", "Ga", "S", "S", "Ga", "Ga", "S", "S", "Ga", "Ga", "S", "S", "Ga", "Ga", "S", "S", "Zr", "Zr", "Zr", "Zr", "Zr", "Zr", "Zr", "Zr", "Zr", "Zr", "Zr", "Zr", "C", "C", "C", "C", "C", "C", "C", "C", "C", "C", "C", "C", "Zr", "Zr", "Zr", "Zr", "Zr", "Zr", "Zr", "Zr", "Zr", "Zr", "Zr", "Zr", "C", "C", "C", "C", "C", "C", "C", "C", "C", "C", "C", "C", "Zr", "Zr", "Zr", "Zr", "Zr", "Zr", "Zr", "Zr", "Zr", "Zr", "Zr", "Zr", "C", "C", "C", "C", "C", "C", "C", "C", "C", "C", "C", "C", "Zr", "Zr", "Zr", "Zr", "Zr", "Zr", "Zr", "Zr", "Zr", "Zr", "Zr", "Zr", "C", "C", "C", "C", "C", "C", "C", "C", "C", "C", "C", "C"], "positions_A": [[-9.325, -18.18, 20.753], [-9.352, -18.198, 18.303], [-9.304, -16.098, 21.785], [-9.325, -16.168, 17.12], [-11.088, -15.085, 20.687], [-11.09, -15.108, 18.222], [-11.046, -13.04, 21.8], [-11.016, -13.034, 17.146], [-12.833, -11.997, 20.751], [-12.807, -12.003, 18.299], [-12.84, -9.946, 21.878], [-12.826, -9.932, 17.268], [-5.773, -18.161, 20.743], [-5.809, -18.149, 18.285], [-5.751, -16.081, 21.776], [-5.766, -16.078, 17.138], [-7.536, -15.062, 20.678], [-7.55, -15.05, 18.201], [-7.5, -13.024, 21.799], [-7.45, -12.949, 17.137], [-9.274, -11.978, 20.719], [-9.252, -11.968, 18.253], [-9.289, -9.94, 21.866], [-9.255, -9.88, 17.222], [-11.068, -8.888, 20.793], [-11.057, -8.889, 18.345], [-11.112, -6.809, 21.851], [-11.162, -6.852, 17.206], [-2.172, -18.178, 20.783], [-2.2, -18.19, 18.345], [-2.155, -16.086, 21.793], [-2.178, -16.156, 17.178], [-3.947, -15.074, 20.701], [-3.956, -15.069, 18.245], [-3.912, -13.026, 21.81], [-3.879, -12.976, 17.193], [-5.7, -11.982, 20.754], [-5.682, -11.961, 18.307], [-5.716, -9.93, 21.873], [-5.688, -9.863, 17.307], [-7.509, -8.88, 20.814], [-7.507, -8.862, 18.378], [-7.557, -6.792, 21.851], [-7.586, -6.803, 17.265], [-3.904, -8.897, 20.834], [-3.893, -8.904, 18.406], [-3.952, -6.806, 21.871], [-3.999, -6.877, 17.28], [-6.558, -2.064, 13.971], [-3.286, -1.028, 14.002], [-0.007, -0.015, 14.005], [-5.654, -5.154, 13.973], [-2.378, -4.122, 14.011], [0.901, -3.109, 13.996], [-4.766, -8.255, 13.984], [-1.479, -7.218, 13.986], [1.803, -6.203, 13.967], [-3.881, -11.361, 13.97], [-0.606, -10.321, 13.974], [2.676, -9.304, 13.976], [-5.968, -10.341, 13.99], [-2.69, -9.277, 13.987], [0.601, -8.26, 13.984], [-8.655, -1.048, 13.982], [-1.797, -12.377, 13.983], [1.484, -11.364, 13.99], [-7.736, -4.137, 13.978], [-4.458, -3.08, 13.986], [-1.192, -2.07, 13.995], [-6.833, -7.233, 13.984], [-3.559, -6.175, 13.988], [-0.288, -5.161, 13.986], [-8.642, -1.032, 11.68], [-1.788, -12.387, 11.68], [1.49, -11.355, 11.68], [-7.748, -4.129, 11.68], [-4.47, -3.097, 11.68], [-1.192, -2.065, 11.68], [-6.854, -7.226, 11.68], [-3.576, -6.194, 11.68], [-0.298, -5.161, 11.68], [-5.96, -10.323, 11.68], [-2.682, -9.29, 11.68], [0.596, -8.258, 11.68], [2.682, -9.29, 11.714], [-4.768, -8.258, 11.714], [-1.49, -7.226, 11.714], [3.576, -12.387, 11.714], [-3.874, -11.355, 11.714], [-0.596, -10.323, 11.714], [0.894, -3.097, 11.714], [-6.556, -2.065, 11.714], [-3.278, -1.032, 11.714], [1.788, -6.194, 11.714], [-5.662, -5.161, 11.714], [-2.384, -4.129, 11.714], [3.576, -12.387, 9.362], [-3.874, -11.355, 9.362], [-0.596, -10.323, 9.362], [0.894, -3.097, 9.362], [-6.556, -2.065, 9.362], [-3.278, -1.032, 9.362], [1.788, -6.194, 9.362], [-5.662, -5.161, 9.362], [-2.384, -4.129, 9.362], [2.682, -9.29, 9.362], [-4.768, -8.258, 9.362], [-1.49, -7.226, 9.362], [0.596, -8.258, 9.323], [-6.854, -7.226, 9.323], [-3.576, -6.194, 9.323], [1.49, -11.355, 9.323], [-5.96, -10.323, 9.323], [-2.682, -9.29, 9.323], [-1.192, -2.065, 9.323], [-8.642, -1.032, 9.323], [-1.788, -12.387, 9.323], [-0.298, -5.161, 9.323], [-7.748, -4.129, 9.323], [-4.47, -3.097, 9.323], [1.49, -11.355, 7.067], [-5.96, -10.323, 7.067], [-2.682, -9.29, 7.067], [-1.192, -2.065, 7.067], [-8.642, -1.032, 7.067], [-1.788, -12.387, 7.067], [-0.298, -5.161, 7.067], [-7.748, -4.129, 7.067], [-4.47, -3.097, 7.067], [0.596, -8.258, 7.067], [-6.854, -7.226, 7.067], [-3.576, -6.194, 7.067], [-1.49, -7.226, 7.0], [1.788, -6.194, 7.0], [-5.662, -5.161, 7.0], [-0.596, -10.323, 7.0], [2.682, -9.29, 7.0], [-4.768, -8.258, 7.0], [-3.278, -1.032, 7.0], [0.0, 0.0, 7.0], [-3.874, -11.355, 7.0], [-2.384, -4.129, 7.0], [0.894, -3.097, 7.0], [-6.556, -2.065, 7.0]]}, "structure_after_dft": {"cell_A": [[-10.728, 0.0, 0.0], [3.576, -12.387, 0.0], [0.0, 0.0, 28.878]], "symbols": ["Ga", "Ga", "S", "S", "Ga", "Ga", "S", "S", "Ga", "Ga", "S", "S", "Ga", "Ga", "S", "S", "Ga", "Ga", "S", "S", "Ga", "Ga", "S", "S", "Ga", "Ga", "S", "S", "Ga", "Ga", "S", "S", "Ga", "Ga", "S", "S", "Ga", "Ga", "S", "S", "Ga", "Ga", "S", "S", "Ga", "Ga", "S", "S", "Zr", "Zr", "Zr", "Zr", "Zr", "Zr", "Zr", "Zr", "Zr", "Zr", "Zr", "Zr", "C", "C", "C", "C", "C", "C", "C", "C", "C", "C", "C", "C", "Zr", "Zr", "Zr", "Zr", "Zr", "Zr", "Zr", "Zr", "Zr", "Zr", "Zr", "Zr", "C", "C", "C", "C", "C", "C", "C", "C", "C", "C", "C", "C", "Zr", "Zr", "Zr", "Zr", "Zr", "Zr", "Zr", "Zr", "Zr", "Zr", "Zr", "Zr", "C", "C", "C", "C", "C", "C", "C", "C", "C", "C", "C", "C", "Zr", "Zr", "Zr", "Zr", "Zr", "Zr", "Zr", "Zr", "Zr", "Zr", "Zr", "Zr", "C", "C", "C", "C", "C", "C", "C", "C", "C", "C", "C", "C"], "positions_A": [[-9.313, -18.178, 20.706], [-9.339, -18.19, 18.267], [-9.29, -16.096, 21.734], [-9.324, -16.158, 17.097], [-11.078, -15.086, 20.646], [-11.086, -15.103, 18.197], [-11.033, -13.04, 21.756], [-11.012, -13.03, 17.125], [-12.817, -11.998, 20.706], [-12.797, -12.003, 18.27], [-12.826, -9.948, 21.824], [-12.821, -9.929, 17.246], [-5.764, -18.154, 20.69], [-5.797, -18.149, 18.246], [-5.746, -16.074, 21.717], [-5.759, -16.084, 17.101], [-7.532, -15.054, 20.617], [-7.543, -15.049, 18.158], [-7.49, -13.02, 21.742], [-7.449, -12.951, 17.106], [-9.267, -11.974, 20.672], [-9.244, -11.962, 18.223], [-9.276, -9.937, 21.811], [-9.251, -9.875, 17.198], [-11.056, -8.885, 20.747], [-11.05, -8.878, 18.313], [-11.098, -6.807, 21.796], [-11.15, -6.848, 17.173], [-2.158, -18.177, 20.739], [-2.188, -18.186, 18.312], [-2.147, -16.085, 21.746], [-2.168, -16.151, 17.155], [-3.937, -15.072, 20.653], [-3.954, -15.076, 18.208], [-3.901, -13.023, 21.753], [-3.87, -12.98, 17.172], [-5.692, -11.975, 20.704], [-5.679, -11.963, 18.268], [-5.705, -9.927, 21.822], [-5.68, -9.867, 17.27], [-7.496, -8.874, 20.766], [-7.498, -8.859, 18.341], [-7.549, -6.786, 21.795], [-7.569, -6.804, 17.232], [-3.893, -8.897, 20.79], [-3.889, -8.898, 18.37], [-3.937, -6.808, 21.82], [-3.985, -6.87, 17.247], [-6.558, -2.061, 13.975], [-3.291, -1.025, 14.006], [-0.008, -0.016, 14.007], [-5.656, -5.151, 13.982], [-2.377, -4.118, 14.012], [0.906, -3.109, 14.002], [-4.767, -8.254, 13.981], [-1.478, -7.216, 13.991], [1.801, -6.201, 13.977], [-3.88, -11.358, 13.977], [-0.607, -10.319, 13.979], [2.673, -9.303, 13.984], [-5.97, -10.336, 14.024], [-2.693, -9.279, 14.022], [0.6, -8.26, 14.025], [-8.652, -1.044, 14.025], [-1.804, -12.377, 14.023], [1.477, -11.36, 14.031], [-7.734, -4.136, 14.022], [-4.466, -3.082, 14.028], [-1.194, -2.069, 14.04], [-6.839, -7.233, 14.02], [-3.564, -6.178, 14.027], [-0.284, -5.162, 14.032], [-8.642, -1.032, 11.7], [-1.788, -12.387, 11.7], [1.49, -11.355, 11.7], [-7.748, -4.129, 11.7], [-4.47, -3.097, 11.7], [-1.192, -2.065, 11.7], [-6.854, -7.226, 11.7], [-3.576, -6.194, 11.7], [-0.298, -5.161, 11.7], [-5.96, -10.323, 11.7], [-2.682, -9.29, 11.7], [0.596, -8.258, 11.7], [2.682, -9.29, 11.724], [-4.768, -8.258, 11.724], [-1.49, -7.226, 11.724], [3.576, -12.387, 11.724], [-3.874, -11.355, 11.724], [-0.596, -10.323, 11.724], [0.894, -3.097, 11.724], [-6.556, -2.065, 11.724], [-3.278, -1.032, 11.724], [1.788, -6.194, 11.724], [-5.662, -5.161, 11.724], [-2.384, -4.129, 11.724], [3.576, -12.387, 9.378], [-3.874, -11.355, 9.378], [-0.596, -10.323, 9.378], [0.894, -3.097, 9.378], [-6.556, -2.065, 9.378], [-3.278, -1.032, 9.378], [1.788, -6.194, 9.378], [-5.662, -5.161, 9.378], [-2.384, -4.129, 9.378], [2.682, -9.29, 9.378], [-4.768, -8.258, 9.378], [-1.49, -7.226, 9.378], [0.596, -8.258, 9.348], [-6.854, -7.226, 9.348], [-3.576, -6.194, 9.348], [1.49, -11.355, 9.348], [-5.96, -10.323, 9.348], [-2.682, -9.29, 9.348], [-1.192, -2.065, 9.348], [-8.642, -1.032, 9.348], [-1.788, -12.387, 9.348], [-0.298, -5.161, 9.348], [-7.748, -4.129, 9.348], [-4.47, -3.097, 9.348], [1.49, -11.355, 7.096], [-5.96, -10.323, 7.096], [-2.682, -9.29, 7.096], [-1.192, -2.065, 7.096], [-8.642, -1.032, 7.096], [-1.788, -12.387, 7.096], [-0.298, -5.161, 7.096], [-7.748, -4.129, 7.096], [-4.47, -3.097, 7.096], [0.596, -8.258, 7.096], [-6.854, -7.226, 7.096], [-3.576, -6.194, 7.096], [-1.49, -7.226, 7.038], [1.788, -6.194, 7.038], [-5.662, -5.161, 7.038], [-0.596, -10.323, 7.038], [2.682, -9.29, 7.038], [-4.768, -8.258, 7.038], [-3.278, -1.032, 7.038], [0.0, 0.0, 7.038], [-3.874, -11.355, 7.038], [-2.384, -4.129, 7.038], [0.894, -3.097, 7.038], [-6.556, -2.065, 7.038]]}}, {"contact_thickness": "5 planes", "contact_strains": [0.0355, -0.033], "area_A2": 132.89, "weight": 0.5, "values": {"electron_barrier_eV": 0.498, "hole_barrier_eV": 2.776, "work_function_of_slab_underside_eV": 4.118, "vacuum_level_change_on_adding_sheet_eV": -0.068, "rigid_work_of_separation_J_per_m2": 0.395, "spacing_between_outer_planes_A": 3.184}, "largest_force_eV_per_A": 0.015, "structure_from_learned_potential": {"cell_A": [[-10.728, 0.0, 0.0], [3.576, -12.387, 0.0], [0.0, 0.0, 31.232]], "symbols": ["Ga", "Ga", "S", "S", "Ga", "Ga", "S", "S", "Ga", "Ga", "S", "S", "Ga", "Ga", "S", "S", "Ga", "Ga", "S", "S", "Ga", "Ga", "S", "S", "Ga", "Ga", "S", "S", "Ga", "Ga", "S", "S", "Ga", "Ga", "S", "S", "Ga", "Ga", "S", "S", "Ga", "Ga", "S", "S", "Ga", "Ga", "S", "S", "Zr", "Zr", "Zr", "Zr", "Zr", "Zr", "Zr", "Zr", "Zr", "Zr", "Zr", "Zr", "C", "C", "C", "C", "C", "C", "C", "C", "C", "C", "C", "C", "Zr", "Zr", "Zr", "Zr", "Zr", "Zr", "Zr", "Zr", "Zr", "Zr", "Zr", "Zr", "C", "C", "C", "C", "C", "C", "C", "C", "C", "C", "C", "C", "Zr", "Zr", "Zr", "Zr", "Zr", "Zr", "Zr", "Zr", "Zr", "Zr", "Zr", "Zr", "C", "C", "C", "C", "C", "C", "C", "C", "C", "C", "C", "C", "Zr", "Zr", "Zr", "Zr", "Zr", "Zr", "Zr", "Zr", "Zr", "Zr", "Zr", "Zr", "C", "C", "C", "C", "C", "C", "C", "C", "C", "C", "C", "C", "Zr", "Zr", "Zr", "Zr", "Zr", "Zr", "Zr", "Zr", "Zr", "Zr", "Zr", "Zr", "C", "C", "C", "C", "C", "C", "C", "C", "C", "C", "C", "C"], "positions_A": [[-10.513, -17.135, 23.055], [-10.519, -17.129, 20.601], [-10.481, -15.086, 24.163], [-10.45, -15.036, 19.55], [-12.27, -14.045, 23.108], [-12.252, -14.023, 20.665], [-12.285, -11.992, 24.226], [-12.259, -11.924, 19.669], [-14.079, -10.943, 23.17], [-14.078, -10.923, 20.739], [-14.121, -8.855, 24.207], [-14.15, -8.865, 19.625], [-6.927, -17.146, 23.05], [-6.927, -17.17, 20.584], [-6.889, -15.1, 24.16], [-6.859, -15.098, 19.507], [-8.674, -14.058, 23.105], [-8.651, -14.066, 20.656], [-8.683, -12.007, 24.232], [-8.671, -11.992, 19.63], [-10.474, -10.956, 23.19], [-10.464, -10.964, 20.765], [-10.518, -8.865, 24.225], [-10.562, -8.935, 19.643], [-12.314, -7.849, 23.138], [-12.342, -7.862, 20.704], [-12.3, -5.759, 24.153], [-12.316, -5.827, 19.538], [-3.377, -17.128, 23.035], [-3.389, -17.114, 20.56], [-3.34, -15.088, 24.152], [-3.292, -15.014, 19.5], [-5.117, -14.043, 23.075], [-5.095, -14.033, 20.613], [-5.131, -12.004, 24.221], [-5.1, -11.944, 19.584], [-6.909, -10.95, 23.15], [-6.9, -10.952, 20.704], [-6.948, -8.871, 24.208], [-6.998, -8.913, 19.568], [-8.737, -7.851, 23.111], [-8.762, -7.871, 20.663], [-8.718, -5.771, 24.148], [-8.74, -5.842, 19.481], [-5.185, -7.838, 23.1], [-5.22, -7.825, 20.645], [-5.164, -5.757, 24.13], [-5.178, -5.753, 19.5], [-6.563, -2.079, 16.356], [-3.285, -1.037, 16.322], [-0.01, 0.003, 16.325], [-5.657, -5.173, 16.348], [-2.387, -4.129, 16.323], [0.886, -3.094, 16.353], [-4.755, -8.267, 16.32], [-1.484, -7.218, 16.325], [1.792, -6.186, 16.362], [-3.88, -11.368, 16.328], [-0.594, -10.321, 16.335], [2.692, -9.284, 16.338], [-5.954, -10.324, 16.341], [-2.662, -9.297, 16.34], [0.612, -8.241, 16.345], [-8.646, -1.04, 16.347], [-1.794, -12.405, 16.348], [1.483, -11.342, 16.343], [-7.748, -4.134, 16.352], [-4.482, -3.112, 16.338], [-1.199, -2.054, 16.339], [-6.845, -7.226, 16.343], [-3.565, -6.201, 16.335], [-0.286, -5.145, 16.343], [-8.642, -1.032, 14.032], [-1.788, -12.387, 14.032], [1.49, -11.355, 14.032], [-7.748, -4.129, 14.032], [-4.47, -3.097, 14.032], [-1.192, -2.065, 14.032], [-6.854, -7.226, 14.032], [-3.576, -6.194, 14.032], [-0.298, -5.161, 14.032], [-5.96, -10.323, 14.032], [-2.682, -9.29, 14.032], [0.596, -8.258, 14.032], [2.682, -9.29, 14.07], [-4.768, -8.258, 14.07], [-1.49, -7.226, 14.07], [3.576, -12.387, 14.07], [-3.874, -11.355, 14.07], [-0.596, -10.323, 14.07], [0.894, -3.097, 14.07], [-6.556, -2.065, 14.07], [-3.278, -1.032, 14.07], [1.788, -6.194, 14.07], [-5.662, -5.161, 14.07], [-2.384, -4.129, 14.07], [3.576, -12.387, 11.694], [-3.874, -11.355, 11.694], [-0.596, -10.323, 11.694], [0.894, -3.097, 11.694], [-6.556, -2.065, 11.694], [-3.278, -1.032, 11.694], [1.788, -6.194, 11.694], [-5.662, -5.161, 11.694], [-2.384, -4.129, 11.694], [2.682, -9.29, 11.694], [-4.768, -8.258, 11.694], [-1.49, -7.226, 11.694], [0.596, -8.258, 11.688], [-6.854, -7.226, 11.688], [-3.576, -6.194, 11.688], [1.49, -11.355, 11.688], [-5.96, -10.323, 11.688], [-2.682, -9.29, 11.688], [-1.192, -2.065, 11.688], [-8.642, -1.032, 11.688], [-1.788, -12.387, 11.688], [-0.298, -5.161, 11.688], [-7.748, -4.129, 11.688], [-4.47, -3.097, 11.688], [1.49, -11.355, 9.365], [-5.96, -10.323, 9.365], [-2.682, -9.29, 9.365], [-1.192, -2.065, 9.365], [-8.642, -1.032, 9.365], [-1.788, -12.387, 9.365], [-0.298, -5.161, 9.365], [-7.748, -4.129, 9.365], [-4.47, -3.097, 9.365], [0.596, -8.258, 9.365], [-6.854, -7.226, 9.365], [-3.576, -6.194, 9.365], [-1.49, -7.226, 9.331], [1.788, -6.194, 9.331], [-5.662, -5.161, 9.331], [-0.596, -10.323, 9.331], [2.682, -9.29, 9.331], [-4.768, -8.258, 9.331], [-3.278, -1.032, 9.331], [0.0, 0.0, 9.331], [-3.874, -11.355, 9.331], [-2.384, -4.129, 9.331], [0.894, -3.097, 9.331], [-6.556, -2.065, 9.331], [-0.596, -10.323, 7.074], [2.682, -9.29, 7.074], [-4.768, -8.258, 7.074], [-3.278, -1.032, 7.074], [3.576, -12.387, 7.074], [-3.874, -11.355, 7.074], [-2.384, -4.129, 7.074], [0.894, -3.097, 7.074], [-6.556, -2.065, 7.074], [-1.49, -7.226, 7.074], [1.788, -6.194, 7.074], [-5.662, -5.161, 7.074], [-3.576, -6.194, 7.0], [-0.298, -5.161, 7.0], [-7.748, -4.129, 7.0], [-2.682, -9.29, 7.0], [0.596, -8.258, 7.0], [-6.854, -7.226, 7.0], [-1.788, -12.387, 7.0], [1.49, -11.355, 7.0], [-5.96, -10.323, 7.0], [-4.47, -3.097, 7.0], [-1.192, -2.065, 7.0], [-8.642, -1.032, 7.0]]}, "structure_after_dft": {"cell_A": [[-10.728, 0.0, 0.0], [3.576, -12.387, 0.0], [0.0, 0.0, 31.232]], "symbols": ["Ga", "Ga", "S", "S", "Ga", "Ga", "S", "S", "Ga", "Ga", "S", "S", "Ga", "Ga", "S", "S", "Ga", "Ga", "S", "S", "Ga", "Ga", "S", "S", "Ga", "Ga", "S", "S", "Ga", "Ga", "S", "S", "Ga", "Ga", "S", "S", "Ga", "Ga", "S", "S", "Ga", "Ga", "S", "S", "Ga", "Ga", "S", "S", "Zr", "Zr", "Zr", "Zr", "Zr", "Zr", "Zr", "Zr", "Zr", "Zr", "Zr", "Zr", "C", "C", "C", "C", "C", "C", "C", "C", "C", "C", "C", "C", "Zr", "Zr", "Zr", "Zr", "Zr", "Zr", "Zr", "Zr", "Zr", "Zr", "Zr", "Zr", "C", "C", "C", "C", "C", "C", "C", "C", "C", "C", "C", "C", "Zr", "Zr", "Zr", "Zr", "Zr", "Zr", "Zr", "Zr", "Zr", "Zr", "Zr", "Zr", "C", "C", "C", "C", "C", "C", "C", "C", "C", "C", "C", "C", "Zr", "Zr", "Zr", "Zr", "Zr", "Zr", "Zr", "Zr", "Zr", "Zr", "Zr", "Zr", "C", "C", "C", "C", "C", "C", "C", "C", "C", "C", "C", "C", "Zr", "Zr", "Zr", "Zr", "Zr", "Zr", "Zr", "Zr", "Zr", "Zr", "Zr", "Zr", "C", "C", "C", "C", "C", "C", "C", "C", "C", "C", "C", "C"], "positions_A": [[-10.504, -17.13, 23.019], [-10.521, -17.134, 20.574], [-10.47, -15.081, 24.119], [-10.44, -15.038, 19.539], [-12.261, -14.034, 23.07], [-12.248, -14.021, 20.634], [-12.274, -11.985, 24.187], [-12.25, -11.927, 19.634], [-14.065, -10.933, 23.131], [-14.066, -10.918, 20.704], [-14.116, -8.846, 24.16], [-14.134, -8.863, 19.596], [-6.918, -17.144, 23.013], [-6.925, -17.16, 20.563], [-6.875, -15.097, 24.122], [-6.853, -15.088, 19.492], [-8.659, -14.056, 23.072], [-8.639, -14.061, 20.635], [-8.668, -12.005, 24.188], [-8.664, -11.987, 19.612], [-10.464, -10.954, 23.154], [-10.459, -10.956, 20.734], [-10.505, -8.865, 24.184], [-10.551, -8.928, 19.611], [-12.302, -7.847, 23.102], [-12.331, -7.856, 20.674], [-12.291, -5.756, 24.112], [-12.311, -5.82, 19.521], [-3.371, -17.114, 22.984], [-3.381, -17.109, 20.524], [-3.33, -15.08, 24.11], [-3.29, -15.011, 19.473], [-5.107, -14.033, 23.039], [-5.085, -14.022, 20.59], [-5.118, -11.995, 24.176], [-5.094, -11.935, 19.564], [-6.897, -10.943, 23.112], [-6.892, -10.937, 20.678], [-6.938, -8.865, 24.161], [-6.988, -8.906, 19.539], [-8.729, -7.848, 23.07], [-8.753, -7.86, 20.631], [-8.706, -5.768, 24.101], [-8.739, -5.829, 19.463], [-5.178, -7.826, 23.055], [-5.21, -7.821, 20.61], [-5.161, -5.746, 24.083], [-5.173, -5.756, 19.468], [-6.564, -2.08, 16.356], [-3.284, -1.036, 16.327], [-0.01, 0.004, 16.328], [-5.651, -5.173, 16.351], [-2.386, -4.126, 16.325], [0.881, -3.09, 16.354], [-4.755, -8.265, 16.326], [-1.485, -7.216, 16.331], [1.794, -6.183, 16.361], [-3.882, -11.367, 16.333], [-0.595, -10.319, 16.331], [2.694, -9.281, 16.34], [-5.956, -10.325, 16.378], [-2.668, -9.297, 16.373], [0.608, -8.243, 16.379], [-8.654, -1.037, 16.384], [-1.798, -12.4, 16.376], [1.48, -11.344, 16.375], [-7.75, -4.133, 16.392], [-4.48, -3.109, 16.378], [-1.208, -2.055, 16.376], [-6.84, -7.227, 16.385], [-3.563, -6.2, 16.375], [-0.294, -5.148, 16.381], [-8.642, -1.032, 14.049], [-1.788, -12.387, 14.049], [1.49, -11.355, 14.049], [-7.748, -4.129, 14.049], [-4.47, -3.097, 14.049], [-1.192, -2.065, 14.049], [-6.854, -7.226, 14.049], [-3.576, -6.194, 14.049], [-0.298, -5.161, 14.049], [-5.96, -10.323, 14.049], [-2.682, -9.29, 14.049], [0.596, -8.258, 14.049], [2.682, -9.29, 14.08], [-4.768, -8.258, 14.08], [-1.49, -7.226, 14.08], [3.576, -12.387, 14.08], [-3.874, -11.355, 14.08], [-0.596, -10.323, 14.08], [0.894, -3.097, 14.08], [-6.556, -2.065, 14.08], [-3.278, -1.032, 14.08], [1.788, -6.194, 14.08], [-5.662, -5.161, 14.08], [-2.384, -4.129, 14.08], [3.576, -12.387, 11.712], [-3.874, -11.355, 11.712], [-0.596, -10.323, 11.712], [0.894, -3.097, 11.712], [-6.556, -2.065, 11.712], [-3.278, -1.032, 11.712], [1.788, -6.194, 11.712], [-5.662, -5.161, 11.712], [-2.384, -4.129, 11.712], [2.682, -9.29, 11.712], [-4.768, -8.258, 11.712], [-1.49, -7.226, 11.712], [0.596, -8.258, 11.708], [-6.854, -7.226, 11.708], [-3.576, -6.194, 11.708], [1.49, -11.355, 11.708], [-5.96, -10.323, 11.708], [-2.682, -9.29, 11.708], [-1.192, -2.065, 11.708], [-8.642, -1.032, 11.708], [-1.788, -12.387, 11.708], [-0.298, -5.161, 11.708], [-7.748, -4.129, 11.708], [-4.47, -3.097, 11.708], [1.49, -11.355, 9.375], [-5.96, -10.323, 9.375], [-2.682, -9.29, 9.375], [-1.192, -2.065, 9.375], [-8.642, -1.032, 9.375], [-1.788, -12.387, 9.375], [-0.298, -5.161, 9.375], [-7.748, -4.129, 9.375], [-4.47, -3.097, 9.375], [0.596, -8.258, 9.375], [-6.854, -7.226, 9.375], [-3.576, -6.194, 9.375], [-1.49, -7.226, 9.34], [1.788, -6.194, 9.34], [-5.662, -5.161, 9.34], [-0.596, -10.323, 9.34], [2.682, -9.29, 9.34], [-4.768, -8.258, 9.34], [-3.278, -1.032, 9.34], [0.0, 0.0, 9.34], [-3.874, -11.355, 9.34], [-2.384, -4.129, 9.34], [0.894, -3.097, 9.34], [-6.556, -2.065, 9.34], [-0.596, -10.323, 7.092], [2.682, -9.29, 7.092], [-4.768, -8.258, 7.092], [-3.278, -1.032, 7.092], [3.576, -12.387, 7.092], [-3.874, -11.355, 7.092], [-2.384, -4.129, 7.092], [0.894, -3.097, 7.092], [-6.556, -2.065, 7.092], [-1.49, -7.226, 7.092], [1.788, -6.194, 7.092], [-5.662, -5.161, 7.092], [-3.576, -6.194, 7.031], [-0.298, -5.161, 7.031], [-7.748, -4.129, 7.031], [-2.682, -9.29, 7.031], [0.596, -8.258, 7.031], [-6.854, -7.226, 7.031], [-1.788, -12.387, 7.031], [1.49, -11.355, 7.031], [-5.96, -10.323, 7.031], [-4.47, -3.097, 7.031], [-1.192, -2.065, 7.031], [-8.642, -1.032, 7.031]]}}], "run_times": ["starting structure from the learned potential PET-MAD, 2 runs (144 to 168 atoms): 36 to 54 s each on 16 vCPUs (Intel Xeon).", "r²SCAN+rVV10 relaxation in our DFT code, 2 runs (144 to 168 atoms): 332 to 406 s each on 60 vCPUs (AMD EPYC).", "r²SCAN+rVV10 single point in our DFT code, 2 runs (144 to 168 atoms): 155 to 280 s each on 60 vCPUs (AMD EPYC).", "r²SCAN+rVV10 single points on the whole and its two parts in our DFT code, 2 runs (144 to 168 atoms): 485 to 578 s each on 60 vCPUs (AMD EPYC)."]}